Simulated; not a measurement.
{"formula": "NbRhSn", "space_group": "F-43m", "property": "Seebeck coefficient against doping and temperature", "of": {"carriers": "holes"}, "method": {"name": "Boltzmann equation at a constant relaxation time, on r²SCAN's bands with spin–orbit coupling", "program": "The DFT code and BoltzTraP2 26.3.1", "known_error": "In our tests on 18 doped crystals with gaps under 1 eV in r²SCAN, it missed 76 measured coefficients by 24 μV/K in the median, and nine in ten by under 100."}, "notes": ["BoltzTraP2 interpolated the bands from 243 k-points that symmetry leaves distinct, and misses further points near the edges by about 2 meV.", "In an intermetallic compound of a transition metal, HSE06 can make the gap far too wide.", "Each mass is that of one parabolic band with as many holes and the same conductivity or Seebeck coefficient. Those are of the holes alone, and count the undoped crystal's own among them.", "While one sign of carrier conducts, the coefficient depends on how the relaxation time changes with energy, and not on its length. The second set of values has scattering in proportion to the density of states, which in doped crystals missed measurements by more, nearly always falling short, and sometimes had the wrong sign.", "Doping only moves the Fermi level in the static crystal's bands, which is crude at 10²¹ per cm³. Phonon drag and polarons are left out, and whether the crystal can be so doped or so heated isn't calculated.", "The remaining notes are on the crystal's structure and ground state.", "In an intermetallic compound, boride, carbide or silicide of a transition metal, the gap in r²SCAN can be too wide as well as too narrow."], "caution": "Some of these results are doubtful; see the notes after them.", "values": {"net_doping_per_cm3": [1e+18, 1e+19, 1e+20, 1e+21], "seebeck_coefficient_microvolt_per_K": {"300 K": [550, 355, 188, 107], "600 K": [726, 532, 342, 192], "900 K": [80, 591, 430, 250]}, "seebeck_coefficient_with_scattering_by_density_of_states_microvolt_per_K": {"300 K": [458, 264, 92, -10], "600 K": [574, 386, 196, 46], "900 K": [-411, 298, 280, 108]}, "conductivity_over_relaxation_time_1e18_per_ohm_m_s": {"300 K": [0.058, 0.58, 5.5, 41], "600 K": [0.042, 0.42, 4.1, 34], "900 K": [0.097, 0.32, 3.0, 28]}, "undoped_seebeck_coefficient_microvolt_per_K": {"600 K": -267, "900 K": -200}, "undoped_seebeck_coefficient_with_scattering_by_density_of_states_microvolt_per_K": {"600 K": -642, "900 K": -460}, "undoped_conductivity_over_relaxation_time_1e18_per_ohm_m_s": {"600 K": 0.0033, "900 K": 0.11}, "undoped_carriers_of_each_sign_per_cm3": {"600 K": 2.4e+16, "900 K": 9.9e+17}, "fermi_level_below_the_valence_band_top_eV": {"300 K": [-0.09, -0.03, 0.04, 0.16], "600 K": [-0.27, -0.15, -0.03, 0.11], "900 K": [-0.47, -0.32, -0.14, 0.05]}, "conductivity_mass_in_electron_masses": {"300 K": [0.49, 0.49, 0.51, 0.69], "600 K": [0.67, 0.67, 0.69, 0.83], "900 K": [0.92, 0.92, 0.93, 1.0]}, "seebeck_mass_in_electron_masses": {"300 K": [1.5, 1.6, 1.9, 3.9], "600 K": [3.1, 3.1, 3.3, 4.5], "900 K": [4.3, 4.3, 4.4, 4.9]}, "highest_power_factor_over_relaxation_time_1e10_W_per_m_K2_s": {"300 K": 47, "600 K": 130, "900 K": 170}, "doping_at_that_power_factor_per_cm3": {"300 K": 1e+21, "600 K": 1e+21, "900 K": 1e+21}, "seebeck_coefficient_at_that_power_factor_microvolt_per_K": {"300 K": 107, "600 K": 192, "900 K": 250}, "gap_of_these_bands_eV": 0.85}, "structure": {"cell": {"a": 6.165}, "sites": [["Nb", "4a", 0, 0, 0], ["Rh", "4c", 0.25, 0.25, 0.25], ["Sn", "4b", 0.5, 0.5, 0.5]], "relaxed_in": "r²SCAN", "starting_structure": "a calculated one from the Open Quantum Materials Database"}, "ground_state": {"method": "r²SCAN", "program": "dft", "energy_above_hull_meV_per_atom": 0, "magnetic_order": "none"}, "notes_on_the_results": {"notes": ["The undoped crystal's own electrons and holes change the coefficient by 10 μV/K or more up to 10¹⁹ per cm³ at 900 K, and the second set's often at heavier doping and lower temperature too. Those values hang on the gap, and on giving electrons and holes the same relaxation time. HSE06 gives these bands a gap of 1.28 eV.", "The bands have a gap of 0.85 eV, against a gap of 0.88 eV without spin–orbit coupling.", "Within 0.3 eV of their top, the valence bands have maxima at W (6 valleys, in one spin–orbit branch), at W (6 valleys, in one spin–orbit branch, 0.06 eV lower), at L (4 valleys, 0.14 eV lower), at L (4 valleys, 0.16 eV lower) and further off at other points. Valleys with a barrier of under 15 meV between them count as one. Where the coupling parts the spins, a valley that is named for a point may lie beside it.", "The undoped values hang on the gap, and the coefficient above all on the assumption that electrons and holes have the same relaxation time. At 600 K they hold only for a perfect crystal, since a real one's defects can outnumber so few carriers. At 300 K the gap is too wide for the sums to give them.", "The highest power factor is sought among the dopings of 10¹⁷ to 10²¹ per cm³ that give the coefficient the carriers' own sign, and leave the Fermi level within 0.5 eV of the gap. At 300, 600 and 900 K it is still rising at one of those limits.", "The remaining notes are on the crystal's structure and ground state.", "Learned potentials relaxed some other structures of this formula and put them higher, and DFT didn't calculate them, so one may still be lower."]}, "run_times": {"this_property": ["r²SCAN+SOC single point with band energies, 4 runs (3 atoms, 6×6×6 k-mesh): from 7 s (bands at 7 k-points) to 18 s (bands at 91 k-points) on 4 vCPUs (AMD EPYC), summing to 51 s.", "BoltzTraP2, band interpolation and Boltzmann transport (3 atoms, 12 bands, 243 irreducible k-points): 26 s on 4 vCPUs (AMD EPYC).", "BoltzTraP2, band interpolation and search for valleys (3 atoms, 12 bands, 243 irreducible k-points): 28 s on 4 vCPUs (AMD EPYC).", "Together these used 7.0 vCPU-minutes."]}}